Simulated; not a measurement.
{"material": "amorphous SiO₂/largely crystalline HfO₂ with an oxide layer of 75% Ba and 25% Eu", "family": "dipole layers between amorphous silica and largely crystalline hafnia", "design": {"dopant": "Eu", "codopant": "Ba", "share": 75}, "added_cations_1e14_per_cm2": {"Ba": 5.44, "Eu": 1.81}, "method": "Learned potentials made this structure. NEP89 quenched the two films, and PET-MAD relaxed them, and then, with every mass set to 25 u, melted the middle of the stack at 5000 K, held it at 3200 K for 4.5 ps, cooled it to 1400 K in 9 ps and then to 100 K, and relaxed it. r²SCAN in VASP at 420 eV (PAW, Γ point, dipole correction) then relaxed it for up to 12 steps, towards 0.12 eV/Å. Atoms tagged 0 stayed where the potentials put them, and those tagged 2 moved as one body. A threshold shift is the vacuum step of a blank, which is the same stack with a layer of HfO₂, less this stack's. The learned potential is poor for open 4f shells, so it melted Y in place of Eu, and only the DFT relaxation tells the two apart. There Eu is trivalent, with its 4f electrons held in the core, so their levels are left out of the gap. Our DFT code has no PAW file of Eu, Gd or Yb with 4f in the core, so VASP calculated these cells. The undoped ones are our DFT code's.", "check_against_measurements": "This method missed its check: for six elements, differences between mean shifts were 0.32 V off, where 0.25 was allowed and predicting no change gives 0.44. That supports a large change's direction, and not its size. The other quantities are unchecked. No measured shift was compared for Ba. No measured shift was compared for Eu.", "limits": "There is no silicon channel, gate metal or fixed charge, and the layer was put at the interface by hand. The potentials have no explicit long-range electrostatics. PET-MAD's energies favour large dipoles more than r²SCAN's do, so it probably exaggerates differences between layers. The slab's free faces can set its gap. The melt's height is fixed by an assumed volume for each oxide, which the added thickness mostly repeats.", "note": "This is one small glass. Its step scatters from glass to glass by 0.6 to 1.2 V, depending on the layer, so only the mean of many is a prediction. A state's shares are of its weight inside VASP's PAW spheres, and another division would give other shares.", "zero_of_the_shifts": "The blank only adds HfO₂ to HfO₂, which should shift nothing, yet its vacuum step lies 0.26 ± 0.05 V from that of the stack with no layer, for an unknown cause. So the zero of these shifts is unsure by about that much, and those from the blank were mostly more negative than the measured ones.", "threshold_shift_of_all_cells_V": {"mean": -1.198, "standard_error": 0.086, "cells": 127, "mean_from_the_stack_with_no_layer": -0.934}, "r2SCAN": {"vacuum_step_hafnia_less_silica_eV": 0.127, "slab_gap_eV": 3.326, "highest_filled_state_shares": {"Si": 0.0, "O": 0.94, "Hf": 0.04, "Eu": 0.0, "Ba": 0.02}, "lowest_empty_state_shares": {"Si": 0.16, "O": 0.5, "Hf": 0.12, "Eu": 0.1, "Ba": 0.12}, "threshold_shift_V": -1.905, "largest_force_left_eV_per_angstrom": 0.24, "dopants": {"Ba": {"effective_coordination_number": 4.56, "oxygen_bond_angstrom": 2.629, "share_of_its_oxygens_on_Si": 0.3, "share_of_its_oxygens_on_Hf": 0.78}, "Eu": {"effective_coordination_number": 5.17, "oxygen_bond_angstrom": 2.312, "share_of_its_oxygens_on_Si": 0.55, "share_of_its_oxygens_on_Hf": 0.64}}, "Si_O_Si_bridges": 43, "oxygens_on_one_Si": 10, "O_O_bonds": 0}, "structure_from_the_learned_potentials": {"cell_angstrom": [10.5, 10.5, 30.0], "elements": "Si O O Si O O O O O O O O O O Si O O O O Si O Si O Si O O O Si O O Si O Si Si O O O O O Si O O Si Si Si Si Si O O O O O O Si Si O O O Si Si Si Si O O O O O O Si Si O O O O O Hf O O Hf Hf O O O Hf Hf O Hf O Hf O O Hf O O O O O O O O O O Hf Hf O Hf O Hf Hf Hf O O Hf O O O O O O O O Hf O O O O O O Hf O O Hf O Hf Hf O Hf O Hf Hf Hf O O O Eu O O O O O O Eu Ba O O Ba Ba O Ba Ba Ba", "tags": "01100000110010110111111101010010011001101110101111100110110000110000011012222112121222122211122222122121112111112111221112112121122211112221212211111111111111111", "positions_angstrom": [[5.218, 5.362, 8.178], [4.107, 8.523, 14.142], [8.035, 3.751, 9.506], [4.324, 3.213, 6.289], [1.137, 1.319, 6.105], [6.629, 0.207, 6.307], [0.399, 10.289, 8.259], [4.559, 6.758, 7.619], [0.355, 9.342, 12.977], [2.79, 3.462, 14.102], [2.836, 3.386, 5.647], [2.194, 7.564, 6.835], [0.853, 8.839, 10.336], [7.838, 1.337, 8.424], [0.021, 5.326, 11.684], [2.543, 8.2, 12.079], [4.456, 1.588, 6.418], [8.848, 9.001, 9.667], [8.088, 6.46, 9.704], [7.735, 1.293, 12.568], [5.342, 5.448, 9.825], [4.895, 9.388, 9.418], [4.864, 10.041, 10.891], [7.82, 4.362, 13.1], [0.028, 6.51, 5.686], [8.399, 0.039, 13.287], [10.154, 7.907, 7.84], [0.94, 8.331, 11.88], [5.563, 3.87, 5.413], [4.366, 4.037, 7.712], [2.762, 4.6, 13.032], [4.326, 9.26, 6.466], [7.028, 4.199, 6.115], [8.896, 5.134, 9.213], [0.214, 6.889, 11.964], [3.38, 8.829, 8.831], [7.637, 2.713, 6.323], [6.185, 8.369, 9.399], [7.948, 4.926, 14.618], [1.472, 2.885, 6.383], [4.877, 6.943, 12.109], [6.53, 7.048, 14.745], [7.636, 7.998, 10.155], [0.607, 7.782, 6.517], [3.596, 7.435, 13.03], [0.201, 0.11, 6.638], [7.954, 6.484, 15.296], [6.552, 4.848, 12.205], [7.843, 2.738, 13.353], [6.107, 0.934, 12.54], [7.436, 8.133, 11.738], [1.792, 2.91, 7.975], [9.182, 0.542, 6.326], [5.214, 5.443, 11.455], [7.522, 2.216, 9.748], [9.522, 5.233, 7.736], [5.955, 2.1, 10.216], [1.342, 4.491, 12.135], [10.381, 8.952, 9.072], [7.81, 1.194, 6.823], [5.103, 0.162, 6.859], [3.623, 8.076, 7.405], [10.275, 4.974, 10.12], [8.32, 1.592, 11.052], [5.194, 0.178, 8.467], [0.514, 9.245, 5.802], [6.644, 5.122, 7.41], [0.252, 3.848, 5.91], [9.777, 5.136, 6.149], [5.064, 1.156, 11.241], [2.867, 6.127, 13.66], [8.309, 4.967, 5.427], [9.493, 3.665, 18.592], [5.446, 8.499, 22.762], [5.447, 5.78, 22.578], [1.949, 7.034, 24.16], [1.948, 5.781, 22.578], [2.429, 1.672, 19.6], [9.109, 0.15, 20.147], [5.444, 1.779, 24.151], [7.7, 1.718, 20.196], [3.694, 0.486, 24.516], [5.185, 2.606, 19.96], [7.195, 9.617, 23.048], [0.196, 4.372, 23.066], [1.943, 3.254, 22.769], [6.875, 10.012, 17.216], [7.193, 2.926, 24.586], [8.943, 1.779, 24.154], [8.946, 3.257, 22.773], [8.341, 9.759, 18.487], [5.313, 4.626, 20.018], [0.195, 4.357, 20.942], [7.195, 8.181, 24.582], [1.939, 0.531, 22.565], [8.95, 5.785, 22.584], [8.943, 0.532, 22.565], [1.948, 8.501, 22.762], [2.737, 9.503, 18.233], [0.194, 2.926, 24.587], [5.444, 0.528, 22.564], [7.304, 9.762, 20.966], [3.696, 4.369, 23.058], [0.994, 2.975, 19.039], [7.245, 4.533, 20.828], [4.308, 8.546, 19.257], [3.697, 8.183, 24.581], [1.879, 10.403, 20.174], [5.86, 0.849, 20.523], [1.757, 5.885, 20.409], [1.091, 8.891, 15.871], [3.828, 9.872, 20.821], [5.447, 7.033, 24.161], [7.746, 9.383, 15.447], [5.512, 10.346, 18.868], [3.593, 4.698, 20.943], [7.193, 0.484, 24.521], [3.699, 5.738, 24.533], [2.976, 0.356, 15.955], [0.347, 0.014, 18.713], [5.203, 8.739, 16.957], [3.697, 9.617, 23.044], [10.282, 1.832, 20.417], [1.916, 4.685, 18.77], [7.197, 5.738, 24.538], [5.623, 6.964, 19.218], [8.947, 8.504, 22.77], [0.152, 9.586, 20.988], [8.91, 3.366, 20.438], [5.446, 3.253, 22.766], [0.204, 5.738, 24.541], [1.943, 1.779, 24.153], [10.185, 0.586, 15.564], [3.303, 8.782, 16.152], [9.69, 9.363, 14.687], [3.307, 6.932, 16.754], [0.198, 9.619, 23.046], [0.191, 0.484, 24.521], [8.949, 7.036, 24.166], [1.135, 0.293, 16.944], [7.196, 4.371, 23.063], [0.243, 6.812, 19.555], [3.694, 2.927, 24.582], [0.201, 8.182, 24.58], [6.53, 8.855, 13.526], [3.929, 4.553, 11.867], [6.66, 1.35, 16.724], [9.21, 4.768, 12.414], [3.606, 1.689, 11.525], [5.251, 4.527, 18.05], [2.957, 7.427, 20.081], [5.523, 6.404, 17.059], [8.368, 7.18, 20.248], [1.127, 2.306, 17.171], [7.821, 6.234, 16.877], [1.433, 2.268, 10.054], [0.687, 6.447, 17.134], [9.302, 7.296, 14.862], [2.301, 1.092, 13.669], [4.259, 2.232, 17.487], [8.658, 2.761, 16.323]]}, "structure_after_r2SCAN": {"cell_angstrom": [10.5, 10.5, 30.0], "elements": "Si O O Si O O O O O O O O O O Si O O O O Si O Si O Si O O O Si O O Si O Si Si O O O O O Si O O Si Si Si Si Si O O O O O O Si Si O O O Si Si Si Si O O O O O O Si Si O O O O O Hf O O Hf Hf O O O Hf Hf O Hf O Hf O O Hf O O O O O O O O O O Hf Hf O Hf O Hf Hf Hf O O Hf O O O O O O O O Hf O O O O O O Hf O O Hf O Hf Hf O Hf O Hf Hf Hf O O O Eu O O O O O O Eu Ba O O Ba Ba O Ba Ba Ba", "tags": "01100000110010110111111101010010011001101110101111100110110000110000011012222112121222122211122222122121112111112111221112112121122211112221212211111111111111111", "positions_angstrom": [[5.218, 5.362, 8.178], [4.077, 8.52, 14.052], [8.033, 3.763, 9.475], [4.324, 3.213, 6.289], [1.137, 1.319, 6.105], [6.629, 0.207, 6.307], [0.399, 10.289, 8.259], [4.559, 6.758, 7.619], [0.382, 9.316, 12.906], [2.833, 3.43, 14.085], [2.836, 3.386, 5.647], [2.194, 7.564, 6.835], [0.856, 8.772, 10.306], [7.838, 1.337, 8.424], [0.093, 5.263, 11.658], [2.558, 8.108, 11.984], [4.456, 1.588, 6.418], [8.841, 9.027, 9.63], [8.107, 6.474, 9.667], [7.742, 1.302, 12.54], [5.359, 5.44, 9.807], [4.902, 9.383, 9.418], [4.878, 10.038, 10.888], [7.893, 4.341, 13.068], [0.028, 6.51, 5.686], [8.426, 0.038, 13.205], [10.154, 7.907, 7.84], [0.956, 8.264, 11.848], [5.563, 3.87, 5.413], [4.366, 4.037, 7.712], [2.841, 4.547, 12.992], [4.326, 9.26, 6.466], [7.028, 4.199, 6.115], [8.903, 5.138, 9.212], [0.231, 6.824, 11.964], [3.38, 8.829, 8.831], [7.637, 2.713, 6.323], [6.194, 8.372, 9.371], [7.988, 4.941, 14.565], [1.472, 2.885, 6.383], [4.917, 6.915, 12.067], [6.506, 7.004, 14.649], [7.648, 8.003, 10.126], [0.607, 7.782, 6.517], [3.617, 7.399, 12.97], [0.201, 0.11, 6.638], [7.965, 6.517, 15.194], [6.678, 4.859, 12.118], [7.846, 2.726, 13.348], [6.114, 0.958, 12.503], [7.46, 8.111, 11.698], [1.792, 2.91, 7.975], [9.182, 0.542, 6.326], [5.292, 5.423, 11.44], [7.519, 2.234, 9.736], [9.522, 5.233, 7.736], [5.952, 2.114, 10.191], [1.451, 4.443, 12.033], [10.381, 8.952, 9.072], [7.81, 1.194, 6.823], [5.103, 0.162, 6.859], [3.623, 8.076, 7.405], [10.292, 4.957, 10.094], [8.33, 1.626, 11.029], [5.194, 0.178, 8.467], [0.514, 9.245, 5.802], [6.644, 5.122, 7.41], [0.252, 3.848, 5.91], [9.777, 5.136, 6.149], [5.064, 1.164, 11.219], [2.908, 6.079, 13.594], [8.309, 4.967, 5.427], [9.49, 3.785, 18.417], [5.435, 8.603, 22.534], [5.436, 5.884, 22.35], [1.938, 7.138, 23.931], [1.937, 5.885, 22.35], [2.404, 1.743, 19.326], [9.099, 0.268, 19.969], [5.433, 1.883, 23.923], [7.695, 1.832, 19.987], [3.683, 0.59, 24.288], [5.175, 2.688, 19.77], [7.184, 9.72, 22.82], [0.185, 4.476, 22.837], [1.932, 3.358, 22.541], [6.792, 10.095, 17.048], [7.181, 3.03, 24.357], [8.932, 1.883, 23.925], [8.934, 3.361, 22.544], [8.306, 9.971, 18.264], [5.31, 4.675, 19.841], [0.213, 4.439, 20.72], [7.184, 8.284, 24.353], [1.928, 0.634, 22.336], [8.939, 5.889, 22.356], [8.931, 0.636, 22.336], [1.937, 8.605, 22.533], [2.713, 9.567, 18.043], [0.182, 3.029, 24.359], [5.433, 0.632, 22.335], [7.289, 9.872, 20.741], [3.684, 4.473, 22.83], [0.968, 3.083, 18.862], [7.239, 4.618, 20.62], [4.284, 8.644, 19.098], [3.686, 8.286, 24.352], [1.853, 10.524, 20.019], [5.867, 0.947, 20.319], [1.764, 5.971, 20.204], [0.973, 8.945, 15.778], [3.801, 9.98, 20.622], [5.436, 7.136, 23.932], [7.748, 9.35, 15.358], [5.474, 10.454, 18.67], [3.577, 4.783, 20.723], [7.181, 0.588, 24.292], [3.688, 5.841, 24.304], [2.887, 0.408, 15.762], [0.32, 0.103, 18.56], [5.125, 8.825, 16.781], [3.686, 9.721, 22.816], [10.276, 1.935, 20.222], [1.921, 4.765, 18.568], [7.186, 5.842, 24.31], [5.599, 7.083, 19.033], [8.936, 8.607, 22.542], [0.129, 9.686, 20.787], [8.899, 3.462, 20.256], [5.435, 3.357, 22.538], [0.193, 5.842, 24.313], [1.931, 1.883, 23.924], [10.156, 0.646, 15.397], [3.218, 8.844, 16.065], [9.689, 9.367, 14.61], [3.22, 6.992, 16.574], [0.186, 9.723, 22.818], [0.18, 0.588, 24.293], [8.938, 7.14, 23.938], [1.086, 0.382, 16.803], [7.184, 4.475, 22.835], [0.254, 6.888, 19.343], [3.682, 3.03, 24.353], [0.19, 8.286, 24.352], [6.473, 8.881, 13.47], [4.059, 4.483, 11.887], [6.544, 1.37, 16.398], [9.336, 4.618, 12.413], [3.596, 1.68, 11.483], [5.252, 4.578, 17.881], [2.944, 7.526, 19.904], [5.474, 6.468, 16.862], [8.366, 7.265, 20.024], [1.017, 2.385, 16.991], [7.888, 6.353, 16.786], [1.483, 2.245, 10.07], [0.596, 6.405, 16.952], [9.284, 7.304, 14.654], [2.143, 1.111, 13.564], [4.213, 2.323, 17.279], [8.64, 2.759, 16.248]]}, "run_times": ["melt and quench of 2 cells with the learned potential PET-MAD, 64 runs (161 atoms): 1,944 to 5,264 s each on 4 vCPUs (AMD EPYC, Intel Xeon).", "r²SCAN relaxation in VASP, 128 runs (161 atoms): 1,142 to 6,429 s each on 16 vCPUs (AMD EPYC, Intel Xeon).", "HSE06 single point in VASP, 4 runs (161 atoms): 1,401 to 2,580 s each on 16 vCPUs (AMD EPYC)."]}